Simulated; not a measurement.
{"formula": "YAg2CuF8", "space_group": "P-1", "property": "orbital make-up of the electronic states", "method": {"name": "r²SCAN+U (U = 3 eV on Cu), with Löwdin's projections of the states", "program": "our DFT code", "known_error": "In our tests on eleven compounds of Cr to Ni, VASP's U, which acts on other orbitals than our DFT code's, gave the d states 1 to 9 points more of the valence edge, in one made the lowest empty state another band's, and moved the d states' centre up by up to 0.4 eV and the anion's p down by up to 0.6 in the five where those were compared, while another choice of orbitals often changes a share by 10 to 60% of itself."}, "notes": ["Our DFT code projects the states on free atoms' orbitals, made orthogonal by Löwdin's method, and our own script averages over energy, so counts and shares are approximate.", "A shell's centre is the mean energy of the middle 80% of its filled states, over all its element's atoms, and its marks are the means around their 10% and 90% points. Its count includes its share of the bonds, so a formally empty shell has one too.", "What a shell has below the lowest energy that is counted, as in the 2s bands of N, O and F, is left out, so its count can be short.", "Energies are from the Fermi level, and states are counted down to −12 eV. A shell may have gaps between its marks, so its centre is a mean and needn't be a level. Weight in a distant band can pull a mark far out, and the centre too.", "The U lowers the filled states of the shell that it acts on and raises the empty ones, so these figures depend on its size.", "Densities of states are of both spins, and are converged to about 5%, except beside narrow peaks and in dips. Those at the Fermi level are averaged over about 0.1 eV, so beside a steep edge they take in its tail.", "The rest of the states lies in shells that aren't named, such as most elements' outer s, or in no orbital, as between the atoms. Most metals' empty p shells aren't projected on, so their neighbours' counts and shares take in part of that weight.", "The d shell of Y is wide enough to take in part of the neighbours' states, so its weight in the filled states and at the Fermi level can be too high.", "The remaining notes are on the crystal's structure and ground state.", "r²SCAN+U can choose the wrong magnetic order, or give one to a crystal that really has none."], "caution": "The crystal's structure or ground state is in some doubt; see the notes after the results.", "structure": {"cell": {"a": 3.885, "b": 5.322, "c": 7.866, "alpha": 88.05, "beta": 89.47, "gamma": 87.21}, "sites": [["Ag", "2i", 0.4733, 0.479, 0.269], ["Y", "1a", 0, 0, 0], ["Cu", "1b", 0, 0, 0.5], ["F", "2i", 0.0219, 0.1314, 0.2762], ["F", "2i", 0.0219, 0.3364, 0.8279], ["F", "2i", 0.3861, 0.759, 0.4714], ["F", "2i", 0.4997, 0.7849, 0.9458]], "relaxed_in": "r²SCAN+U (U = 3 eV on Cu)", "starting_structure": "a calculated one from the Alexandria database"}, "values": {"filled_shells": {"Ag 4d": {"electrons_per_atom": 9.6, "centre_eV": -1.77, "lower_mark_eV": -4.3, "upper_mark_eV": -0.7}, "Y 4d": {"electrons_per_atom": 0.9, "centre_eV": -4.66, "lower_mark_eV": -5.7, "upper_mark_eV": -2.5}, "Cu 3d": {"electrons_per_atom": 9.1, "centre_eV": -4.05, "lower_mark_eV": -6.3, "upper_mark_eV": -2.4}, "F 2p": {"electrons_per_atom": 5.6, "centre_eV": -3.92, "lower_mark_eV": -5.5, "upper_mark_eV": -2.0}}, "states_at_the_fermi_level_per_eV_per_atom": 0.32, "mean_states_per_eV_per_atom_in_ranges_from_the_fermi_level": {"−1.5 to 0 eV": 0.68, "−0.3 to 0 eV": 0.27, "0 to 0.3 eV": 0.28, "0 to 1.5 eV": 0.055}, "shares_at_the_fermi_level_percent": {"Ag 4d": 69, "F 2p": 28, "the rest": 2}, "states_at_the_fermi_level_per_eV_per_atom_of_its_element": {"Ag 4d": 1.33, "Y 4d": 0.019, "Cu 3d": 0.018, "F 2p": 0.14}}, "ground_state": {"method": "r²SCAN+U", "program": "our DFT code", "energy_above_hull_meV_per_atom": 61, "magnetic_order": "ferrimagnetic"}, "notes_on_the_results": {"notes": ["Within 1.5 eV of the Fermi level the density of states, per eV and atom and averaged over about 0.1 eV, is highest (1.59) at the lower end of that range. Unaveraged, it is under 0.002, as in a gap or a very light band, from about +0.27 to +1.67 eV.", "The remaining notes are on the crystal's structure and ground state.", "The electrons with a U may settle in several states, and this is the lowest that a search found in this cell.", "The ground state's Fermi level lies about 0.2 eV below a gap of about 1.5 eV, with 1 hole between them for every 12 atoms.", "The crystal comes out as a metal with its U, which suits insulators: a U favours moments, and an order of charges or orbitals that would open a gap can be missed."]}, "run_times": {"this_property": ["Our DFT code, r²SCAN+U single point with density of states (12 atoms, 315 k-points, 1,989-point k-mesh for the density of states, spin-polarised): 3.3 min on 16 vCPUs (AMD EPYC)."]}}